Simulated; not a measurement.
{"series": "Knocking the modifier's own atom off a monolayer of MoS₂, along the normal (2 in the cell, or 1.4 per nm²)", "what_changes": "the modifier, and with it the site", "about": "These values are gathered from the members' own records, and the series may have further members that aren't given here. A pair of members is compared in the methods that have both. The methods disagree on it if two put it in opposite orders, each by more than any stated margin, and it's otherwise too close to tell if one is within that margin. Signs are counted likewise. A percentage is null where the mean size is within the margin. Agreement between methods doesn't show that they're right.", "quantities": [{"quantity": "the least kick that takes it off, in eV", "methods_and_checks": ["Molecular dynamics in r²SCAN in VASP, on few k-points, with each threshold found to within 3%. Where surfaces are compared, each has one site, chosen for its few bonds to the host, and beside a foreign atom if any is. It needn't be the easiest site. A group's atoms all get the same velocity, and the threshold for a recoil of just one of them could be quite different. A sample was searched again in other functionals. Three thresholds in r²SCAN were checked against electron-beam damage. A threshold's largest part is the energy to free an atom, which was checked by 24 elements' cohesive energies, without zero-point or spin–orbit terms. In r²SCAN those are a mean of 0.36 eV (6%) off, and the differences between elements 0.51 eV (25%), of which 94% have the right sign. The three thresholds meet the marks that were set beforehand, and those differences miss theirs, of 20%. Neither check has a surface of this sort, so it's unchecked."], "members": [{"member": "added F: F from atom 48, with 1 bond to S", "note": "Its own record lists doubts.", "r²SCAN": 2.64}, {"member": "added H: H from atom 48, with 1 bond to S", "r²SCAN": 1.19}]}, {"quantity": "the frozen removal energy, in eV", "methods_and_checks": ["In VASP, on few k-points. The energy to take the kicked atoms far away with every atom frozen, theirs and the slab's, as single points on the r²SCAN structure. The slab and the free atoms are each neutral, and each the lowest that a few starting spins led to. The other methods start from r²SCAN's electronic states, and only rVV10 has long-range dispersion. Nothing relaxes, so it's more than a desorption energy. It can't be measured."], "members": [{"member": "added F: F from atom 48, with 1 bond to S", "note": "Its own record lists doubts.", "r²SCAN": 2.42, "r²SCAN+rVV10": 2.5, "PBEsol": 3.03, "RPBE": 2.23, "HSE06": 2.21}, {"member": "added H: H from atom 48, with 1 bond to S", "r²SCAN": 1.14, "r²SCAN+rVV10": 1.18, "PBEsol": 1.34, "RPBE": 1.04, "HSE06": 1.09}], "agreement": {"margin": 0.1, "all methods": {"on_each_member's_sign": {"agree": 2, "disagree": 0}, "on_each_pair's_order": {"agree": 1, "disagree": 0}}, "r²SCAN+rVV10 against r²SCAN": {"on_each_member's_sign": {"agree": 2, "disagree": 0}, "on_each_pair's_order": {"agree": 1, "disagree": 0}, "mean_difference": 0.06, "mean_absolute_difference_as_percent_of_the_mean_size": 3.4, "mean_absolute_difference_in_changes_between_members_as_percent_of_their_mean_size": 3.1}, "PBEsol against r²SCAN": {"on_each_member's_sign": {"agree": 2, "disagree": 0}, "on_each_pair's_order": {"agree": 1, "disagree": 0}, "mean_difference": 0.405, "mean_absolute_difference_as_percent_of_the_mean_size": 22.8, "mean_absolute_difference_in_changes_between_members_as_percent_of_their_mean_size": 32.0}, "RPBE against r²SCAN": {"on_each_member's_sign": {"agree": 2, "disagree": 0}, "on_each_pair's_order": {"agree": 1, "disagree": 0}, "mean_difference": -0.145, "mean_absolute_difference_as_percent_of_the_mean_size": 8.1, "mean_absolute_difference_in_changes_between_members_as_percent_of_their_mean_size": 7.0}, "HSE06 against r²SCAN": {"on_each_member's_sign": {"agree": 2, "disagree": 0}, "on_each_pair's_order": {"agree": 1, "disagree": 0}, "mean_difference": -0.13, "mean_absolute_difference_as_percent_of_the_mean_size": 7.3, "mean_absolute_difference_in_changes_between_members_as_percent_of_their_mean_size": 12.5}}}]}